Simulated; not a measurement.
{"formula": "BaHo2CuO5", "space_group": "Pnma", "property": "a calculation that gave no result", "of": "the electronic and static permittivities, Born charges and optical vibrations at Γ", "method": {"name": "the dielectric response, starting from the crystal as relaxed in r²SCANh", "program": "Our DFT code and perhaps 0.2.0", "in_general": "Perturbation theory gives the electronic permittivity and, except in most magnets, the Born charges. Where it can't take the ground state's functional, another stands in. Harmonic vibrations give the ions' part. Against measurements, r²SCAN's electronic permittivity was typically 5% off (HSE06's 2%), at worst 31% high or 66% low, and the top frequency 3%. Across 120 crystals, r²SCAN's static permittivity was typically 4% off below 20, and 21% above. Our DFT code gives the electrons' response and force constants. A repeat uses VASP. Our own scripts take slopes where runs give only forces or Berry phases, impose symmetry and sum rules, find the modes, and apply Gonze and Lee's formulas.", "caveats": ["Our PAW files hold the 4f electrons of Ho in the core, as those of a trivalent ion, so its 4f moments and levels are left out unless a method treats that shell by name."]}, "notes": ["Its times may leave out other runs that it had begun."], "structure": {"cell": {"a": 12.073, "b": 5.623, "c": 7.094}, "sites": [["Ba", "4c", 0.0953, 0.25, 0.0693], ["Ho", "4c", 0.212, 0.25, 0.6157], ["Ho", "4c", 0.4259, 0.25, 0.8971], ["Cu", "4c", 0.3393, 0.25, 0.2845], ["O", "4c", 0.3994, 0.25, 0.5825], ["O", "8d", 0.0677, 0.5065, 0.664], ["O", "8d", 0.2277, 0.0042, 0.3565]], "relaxed_in": "r²SCANh", "starting_structure": "a measured one from the Crystallography Open Database"}, "notes_on_the_results": {"notes": ["It was stopped before it finished."]}, "run_times": {"this_calculation": ["Our DFT code, r²SCAN single point, 2 runs (72 atoms, spin-polarised): 18 s (12 k-points) and 48 s (48 k-points) on 16 vCPUs (AMD EPYC).", "Our DFT code, r²SCAN relaxation (72 atoms, 12 k-points, spin-polarised, 5 steps): 38 s on 16 vCPUs (AMD EPYC).", "Our DFT code, r²SCAN single point with band energies, 3 runs (72 atoms, 48 k-points, spin-polarised): from 1.9 min (bands at 21 k-points) to 2.2 min (bands at 55 k-points) on 16 vCPUs, summing to 6.1 min.", "Our DFT code, r²SCAN finite-difference Γ-point phonons with their ground state, unfinished (72 atoms, 16 k-points, spin-polarised): 5.5 h on 16 vCPUs (AMD EPYC).", "Together these used 90 vCPU-hours."]}}